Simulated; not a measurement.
{"formula": "Mg2Sn", "space_group": "Fm-3m", "property": "the elastic constants, and the bulk, shear and Young's moduli", "method": {"name": "small strains, starting from the crystal as relaxed in revPBE+D3", "program": "our DFT code", "run_in": "revPBE+D3", "as_run": ["Our DFT code strained the relaxed crystal, in revPBE+D3."], "in_general": "The cell is strained slightly along each independent direction, its atoms are relaxed, and the elastic constants are read from the stresses, in the ground state's own method and magnetic order. The moduli are Hill's means for a dense polycrystal at 0 K. They say how a perfect crystal gives at first, and nothing of when it yields or breaks. Our DFT code, VASP or ABINIT gives the forces and stresses, and our own scripts fit the constants to them. Outside our DFT code they also relax the atoms, and they correct VASP's stress for its cutoff."}, "notes": ["Our DFT code strained the relaxed crystal, in revPBE+D3."], "structure": {"cell": {"a": 6.672}, "sites": [["Mg", "8c", 0.25, 0.25, 0.25], ["Sn", "4a", 0, 0, 0]], "relaxed_in": "revPBE+D3", "starting_structure": "a measured one from the Crystallography Open Database"}, "values": {"bulk_modulus_in_GPa": 47, "shear_modulus_in_GPa": 32, "Young's_modulus_in_GPa": 79}, "notes_on_the_results": {"notes": ["Elastic constants in GPa (atoms relaxed under strains of about 2%): C₁₁ = 82.9, C₁₂ = 29.0, C₄₄ = 36.7.", "A polycrystal, by Hill's mean: bulk modulus 47.0 GPa, shear modulus 32.4 GPa, Young's modulus 79.1 GPa, Poisson's ratio 0.22."]}, "run_times": {"this_calculation": ["Our DFT code, revPBE+D3 relaxation in a fixed cell for the elastic constants, 2 runs (3 atoms, 16×16×16 k-mesh, 3 steps): 6 to 8 s each on 16 vCPUs (AMD EPYC)."]}}